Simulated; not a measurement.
{"formula": "MgSiO3", "space_group": "Pna2_1", "property": "electric field gradients and quadrupole couplings", "method": {"name": "r²SCAN", "program": "dft", "known_error": "In our tests on 74 crystals, 83 quadrupole couplings of various elements lay typically 10% from the measured ones, and within 25% four times in five, though small ones can be far off."}, "notes": ["The gradients are for atoms at rest. Vzz is the tensor's principal value of largest size. A coupling is the size of eQVzz/h, for the isotope's tabulated quadrupole moment Q (Stone, IAEA, INDC(NDS)-0833, 2021). A site's number counts its element's sites in the structure's order.", "The remaining notes are on the crystal's structure and ground state.", "The gap in r²SCAN is typically 20 to 30% too narrow, by our tests."], "caution": "Some of these results are doubtful; see the notes after them.", "structure": {"cell": {"a": 5.199, "b": 8.83, "c": 9.158}, "sites": [["Mg", "4a", 0.2191, 0.1528, 0], ["Mg", "4a", 0.2192, 0.5085, 0.0049], ["Si", "4a", 0.0678, 0.3383, 0.2988], ["Si", "4a", 0.1288, 0.8391, 0.2037], ["O", "4a", 0.0391, 0.9904, 0.1228], ["O", "4a", 0.0596, 0.3367, 0.1226], ["O", "4a", 0.1012, 0.496, 0.3794], ["O", "4a", 0.0757, 0.2948, 0.6489], ["O", "4a", 0.1177, 0.841, 0.3807], ["O", "4a", 0.2227, 0.7121, 0.859]], "relaxed_in": "r²SCAN", "starting_structure": "a calculated one from the Alexandria database"}, "values": {"sites": {"Mg1": {"Vzz_1e21_V_per_m2": 0.38, "asymmetry": 0.88, "Vzz_axis": "at 69° to its shortest bond (to O)", "isotope": "25Mg", "quadrupole_coupling_size_MHz": 1.81, "highest_NQR_line_MHz": 0.487}, "Mg2": {"Vzz_1e21_V_per_m2": -2.78, "asymmetry": 0.4, "Vzz_axis": "towards a neighbouring O", "isotope": "25Mg", "quadrupole_coupling_size_MHz": 13.4, "highest_NQR_line_MHz": 3.89}, "Si1": {"Vzz_1e21_V_per_m2": -4.04, "asymmetry": 0.57}, "Si2": {"Vzz_1e21_V_per_m2": -3.51, "asymmetry": 0.32}, "O1": {"Vzz_1e21_V_per_m2": 4.93, "asymmetry": 0.54, "isotope": "17O", "quadrupole_coupling_size_MHz": 3.05, "highest_NQR_line_MHz": 0.871}, "O2": {"Vzz_1e21_V_per_m2": 5.02, "asymmetry": 0.24, "isotope": "17O", "quadrupole_coupling_size_MHz": 3.11, "highest_NQR_line_MHz": 0.921}, "O3": {"Vzz_1e21_V_per_m2": 5.3, "asymmetry": 0.52, "isotope": "17O", "quadrupole_coupling_size_MHz": 3.28, "highest_NQR_line_MHz": 0.938}, "O4": {"Vzz_1e21_V_per_m2": 8.39, "asymmetry": 0.67, "isotope": "17O", "quadrupole_coupling_size_MHz": 5.19, "highest_NQR_line_MHz": 1.45}, "O5": {"Vzz_1e21_V_per_m2": 5.11, "asymmetry": 0.3, "isotope": "17O", "quadrupole_coupling_size_MHz": 3.16, "highest_NQR_line_MHz": 0.932}, "O6": {"Vzz_1e21_V_per_m2": 7.31, "asymmetry": 0.87, "isotope": "17O", "quadrupole_coupling_size_MHz": 4.52, "highest_NQR_line_MHz": 1.22}}}, "ground_state": {"method": "r²SCAN", "program": "dft", "energy_above_hull_meV_per_atom": 7, "magnetic_order": "none"}, "notes_on_the_results": {"notes": ["Where the asymmetry is near 1, Vzz's sign and axis say little.", "The remaining notes are on the crystal's structure and ground state.", "The crystal lies 7 meV per atom above another structure of this formula, a measured one (COD 1548551) in space group P2_1/c."]}, "run_times": {"this_property": ["r²SCAN single point with electric field gradients (40 atoms, 90 k-points): 13 s on 16 vCPUs (AMD EPYC)."]}}